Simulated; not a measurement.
{"material": "amorphous SiO₂/largely crystalline HfO₂ with an oxide layer of 50% Po and 50% Zr", "family": "dipole layers between amorphous silica and largely crystalline hafnia", "design": {"dopant": "Zr", "codopant": "Po", "share": 50}, "added_cations_1e14_per_cm2": {"Po": 3.63, "Zr": 3.63}, "method": "Learned potentials made this structure. NEP89 quenched the two films, and PET-MAD relaxed them, and then, with every mass set to 25 u, melted the middle of the stack at 5000 K, held it at 3200 K for 4.5 ps, cooled it to 1400 K in 9 ps and then to 100 K, and relaxed it. r²SCAN at 500 eV (PAW, Γ point, dipole correction) then relaxed it for up to 12 steps, towards 0.12 eV/Å. Atoms tagged 0 stayed where the potentials put them, and those tagged 2 moved as one body. The undoped stacks' and crystalline oxides' values were calculated beforehand in the DFT code, with the same PAW files. A threshold shift is the vacuum step of a blank, which is the same stack with a layer of HfO₂, less this stack's.", "check_against_measurements": "This method missed its check: for six elements, differences between mean shifts were 0.32 V off, where 0.25 was allowed and predicting no change gives 0.44. That supports a large change's direction, and not its size. The other quantities are unchecked. No measured shift was compared for Po. No measured shift was compared for Zr.", "limits": "There is no silicon channel, gate metal or fixed charge, and the layer was put at the interface by hand. The potentials have no explicit long-range electrostatics. PET-MAD's energies favour large dipoles more than r²SCAN's do, so it probably exaggerates differences between layers. The slab's free faces can set its gap. The melt's height is fixed by an assumed volume for each oxide, which the added thickness mostly repeats.", "note": "This is one small glass. Its step scatters from glass to glass by 0.6 to 1.2 V, depending on the layer, so only the mean of many is a prediction. A state's shares are as the DFT code divides it among the atoms, and another division would give other shares.", "zero_of_the_shifts": "The blank only adds HfO₂ to HfO₂, which should shift nothing, yet its vacuum step lies 0.26 ± 0.05 V from that of the stack with no layer, for an unknown cause. So the zero of these shifts is unsure by about that much, and those from the blank were mostly more negative than the measured ones.", "threshold_shift_of_all_cells_V": {"mean": -0.656, "standard_error": 0.065, "cells": 125, "mean_from_the_stack_with_no_layer": -0.385}, "r2SCAN": {"vacuum_step_hafnia_less_silica_eV": -2.205, "slab_gap_eV": 2.328, "highest_filled_state_shares": {"Si": 0.05, "O": 0.95, "Hf": 0.0, "Po": 0.0, "Zr": 0.0}, "lowest_empty_state_shares": {"Si": 0.01, "O": 0.45, "Hf": 0.0, "Po": 0.52, "Zr": 0.01}, "threshold_shift_V": -0.1, "largest_force_left_eV_per_angstrom": 0.07, "dopants": {"Po": {"effective_coordination_number": 4.04, "oxygen_bond_angstrom": 2.13, "share_of_its_oxygens_on_Si": 0.71, "share_of_its_oxygens_on_Hf": 0.07}, "Zr": {"effective_coordination_number": 5.35, "oxygen_bond_angstrom": 2.086, "share_of_its_oxygens_on_Si": 0.33, "share_of_its_oxygens_on_Hf": 0.62}}, "Si_O_Si_bridges": 40, "oxygens_on_one_Si": 17, "O_O_bonds": 0}, "structure_from_the_learned_potentials": {"cell_angstrom": [10.5, 10.5, 29.0], "elements": "Si O Si Si Si O O Si O O Si O O O O O Si O Si O O O O Si O Si Si O O O O Si O O O Si Si Si O O O Si Si Si Si O Si O O O O O O Si O O Si O O O O O O O O O Si O O Si O O Hf Hf O O O O Hf O Hf O O O O O O O Hf O O O O Hf Hf O O O Hf Hf O O Hf Hf O O O Hf O O O O O O O Hf Hf O Hf O O O O O O O O Hf O Hf O Hf Hf O O Hf O Hf O Hf O Hf Hf O Po Zr O Po Zr O O O O Po O O O O O Po O O Zr Zr O O O O", "tags": "000101000001100001110101011000110100001110110110101011000011010011101011212221211122111211212222122122212211221122212211112211121211211221221111111111111111111111111111", "positions_angstrom": [[4.517, 4.554, 6.074], [3.075, 4.313, 6.768], [4.161, 9.939, 6.092], [8.292, 1.159, 11.902], [8.043, 7.101, 6.157], [4.025, 1.057, 10.161], [4.951, 3.144, 5.418], [3.866, 0.668, 8.572], [1.1, 3.578, 8.434], [8.564, 9.489, 8.523], [5.426, 1.963, 6.435], [7.924, 10.346, 10.977], [0.177, 6.945, 12.382], [9.339, 2.092, 8.163], [1.422, 2.11, 6.327], [8.844, 5.83, 5.561], [1.598, 0.598, 6.908], [6.623, 8.592, 14.077], [3.544, 2.244, 11.218], [7.621, 7.839, 10.502], [9.036, 8.365, 6.219], [5.738, 6.31, 12.067], [6.899, 2.22, 7.0], [10.292, 2.305, 14.868], [2.257, 0.732, 8.386], [6.675, 6.55, 10.738], [8.577, 9.117, 10.12], [7.51, 6.721, 7.655], [4.508, 1.939, 7.789], [8.569, 0.456, 6.266], [2.026, 8.645, 11.727], [0.429, 8.484, 12.025], [5.689, 4.797, 7.181], [9.915, 8.468, 15.759], [2.621, 10.382, 5.872], [6.006, 6.187, 7.954], [9.541, 4.578, 6.276], [8.461, 1.982, 6.781], [4.786, 8.58, 11.28], [5.665, 6.294, 9.499], [9.817, 1.569, 11.863], [9.264, 9.726, 7.056], [0.04, 9.676, 14.877], [5.252, 4.565, 15.626], [1.624, 3.633, 6.881], [7.22, 2.265, 11.394], [0.394, 2.9, 11.873], [5.227, 0.574, 5.62], [7.534, 5.135, 10.807], [0.638, 4.596, 6.017], [1.622, 5.944, 14.388], [5.017, 7.252, 7.233], [9.766, 0.637, 15.213], [4.351, 2.11, 14.18], [9.304, 4.631, 7.91], [4.519, 5.859, 5.083], [5.155, 7.275, 5.606], [0.322, 10.137, 7.1], [10.075, 8.865, 10.688], [4.016, 1.621, 12.671], [6.736, 7.377, 5.222], [8.759, 2.841, 14.64], [4.384, 8.617, 5.185], [4.37, 9.854, 7.731], [10.456, 9.399, 13.284], [10.089, 3.435, 10.391], [0.249, 5.72, 13.447], [8.979, 3.137, 5.759], [9.106, 10.249, 18.226], [10.008, 3.449, 8.795], [1.964, 2.579, 11.284], [0.75, 2.358, 13.606], [3.678, 2.833, 22.396], [1.857, 6.238, 19.831], [8.921, 1.422, 21.911], [3.68, 1.461, 23.871], [1.931, 3.951, 22.094], [3.801, 10.481, 19.673], [0.179, 2.836, 22.392], [8.684, 5.108, 17.921], [5.417, 1.185, 19.848], [4.079, 10.06, 16.83], [5.427, 1.422, 21.91], [3.676, 6.72, 23.842], [0.191, 0.007, 20.17], [3.658, 5.265, 20.072], [7.203, 2.531, 20.253], [1.933, 9.208, 22.082], [5.438, 6.536, 19.768], [6.812, 9.824, 16.498], [7.179, 4.281, 23.915], [0.258, 2.517, 19.896], [3.675, 4.278, 23.917], [0.182, 8.091, 22.363], [5.427, 5.429, 23.48], [8.927, 3.948, 22.1], [1.997, 4.79, 18.224], [3.684, 9.517, 23.901], [8.932, 0.166, 23.488], [0.158, 9.043, 18.763], [5.426, 3.949, 22.105], [0.181, 4.281, 23.909], [7.181, 8.087, 22.367], [3.771, 3.817, 18.59], [0.178, 6.721, 23.834], [5.424, 6.676, 21.888], [2.472, 2.152, 18.077], [8.858, 6.337, 19.789], [5.436, 9.205, 22.085], [1.931, 6.68, 21.884], [9.428, 5.836, 14.397], [5.4, 2.477, 18.335], [7.176, 1.463, 23.872], [0.183, 9.518, 23.901], [0.181, 1.462, 23.862], [8.942, 1.233, 19.686], [3.683, 8.088, 22.364], [7.176, 6.721, 23.843], [7.055, 3.843, 18.433], [7.006, 0.031, 19.525], [3.785, 4.476, 16.425], [1.742, 7.558, 18.278], [8.923, 6.677, 21.885], [7.185, 9.518, 23.906], [7.232, 7.795, 20.163], [3.632, 7.771, 20.181], [9.129, 7.692, 18.264], [1.93, 5.429, 23.473], [5.389, 5.131, 18.321], [7.176, 2.835, 22.398], [8.766, 2.587, 18.179], [7.412, 8.961, 18.189], [8.928, 5.429, 23.475], [3.135, 2.064, 15.166], [0.174, 7.749, 20.319], [5.434, 0.167, 23.489], [1.934, 1.424, 21.909], [10.452, 3.931, 18.009], [8.931, 9.206, 22.083], [1.934, 0.167, 23.487], [1.519, 10.006, 15.374], [1.952, 1.156, 19.774], [3.482, 8.801, 18.316], [1.76, 10.158, 18.204], [5.681, 9.816, 12.829], [9.086, 6.643, 16.176], [3.629, 2.548, 20.308], [3.577, 7.377, 12.346], [2.575, 0.757, 16.499], [7.22, 7.29, 16.653], [5.501, 1.008, 14.583], [7.762, 0.561, 13.388], [4.553, 3.573, 11.077], [6.355, 4.017, 12.082], [6.521, 3.862, 16.349], [0.285, 4.434, 12.505], [5.434, 8.112, 18.313], [0.396, 2.816, 16.299], [0.286, 5.668, 16.78], [7.537, 1.224, 15.385], [4.975, 3.622, 14.245], [7.172, 5.241, 20.01], [5.528, 8.017, 15.784], [2.269, 5.951, 16.324], [0.058, 5.214, 19.793], [5.4, 6.078, 15.104], [3.569, 7.477, 16.547], [4.104, 8.68, 13.861]]}, "structure_after_r2SCAN": {"cell_angstrom": [10.5, 10.5, 29.0], "elements": "Si O Si Si Si O O Si O O Si O O O O O Si O Si O O O O Si O Si Si O O O O Si O O O Si Si Si O O O Si Si Si Si O Si O O O O O O Si O O Si O O O O O O O O O Si O O Si O O Hf Hf O O O O Hf O Hf O O O O O O O Hf O O O O Hf Hf O O O Hf Hf O O Hf Hf O O O Hf O O O O O O O Hf Hf O Hf O O O O O O O O Hf O Hf O Hf Hf O O Hf O Hf O Hf O Hf Hf O Po Zr O Po Zr O O O O Po O O O O O Po O O Zr Zr O O O O", "tags": "000101000001100001110101011000110100001110110110101011000011010011101011212221211122111211212222122122212211221122212211112211121211211221221111111111111111111111111111", "positions_angstrom": [[4.517, 4.554, 6.074], [3.075, 4.313, 6.768], [4.161, 9.939, 6.092], [8.273, 1.035, 11.836], [8.043, 7.101, 6.157], [4.082, 0.963, 10.145], [4.951, 3.144, 5.418], [3.866, 0.668, 8.572], [1.1, 3.578, 8.434], [8.564, 9.489, 8.523], [5.426, 1.963, 6.435], [7.848, 10.21, 10.944], [0.483, 6.671, 12.016], [9.339, 2.092, 8.163], [1.422, 2.11, 6.327], [8.844, 5.83, 5.561], [1.598, 0.598, 6.908], [6.695, 8.4, 13.776], [3.546, 2.132, 11.167], [7.611, 7.736, 10.461], [9.036, 8.365, 6.219], [5.717, 6.238, 12.015], [6.899, 2.22, 7.0], [10.37, 1.895, 14.731], [2.257, 0.732, 8.386], [6.664, 6.453, 10.696], [8.552, 9.013, 10.075], [7.51, 6.721, 7.655], [4.508, 1.939, 7.789], [8.569, 0.456, 6.266], [2.009, 8.71, 11.701], [0.446, 8.285, 11.892], [5.689, 4.797, 7.181], [10.219, 8.18, 15.87], [2.621, 10.382, 5.872], [6.006, 6.187, 7.954], [9.541, 4.578, 6.276], [8.461, 1.982, 6.781], [4.758, 8.576, 11.088], [5.614, 6.256, 9.485], [9.799, 1.388, 11.669], [9.264, 9.726, 7.056], [0.098, 9.338, 14.776], [5.346, 4.312, 15.425], [1.624, 3.633, 6.881], [7.169, 2.146, 11.431], [0.406, 2.694, 11.789], [5.227, 0.574, 5.62], [7.5, 5.03, 10.697], [0.638, 4.596, 6.017], [1.733, 5.821, 14.171], [5.017, 7.252, 7.233], [9.781, 0.267, 15.084], [4.404, 1.901, 14.052], [9.304, 4.631, 7.91], [4.519, 5.859, 5.083], [5.155, 7.275, 5.606], [0.322, 10.137, 7.1], [10.049, 8.736, 10.618], [3.999, 1.421, 12.575], [6.736, 7.377, 5.222], [8.89, 2.573, 14.632], [4.384, 8.617, 5.185], [4.37, 9.854, 7.731], [10.295, 8.895, 13.251], [10.086, 3.388, 10.389], [0.373, 5.585, 13.232], [8.979, 3.137, 5.759], [9.148, 9.85, 17.934], [10.008, 3.449, 8.795], [1.969, 2.44, 11.175], [0.781, 1.969, 13.437], [3.747, 2.413, 22.082], [1.916, 5.835, 19.527], [8.99, 1.002, 21.596], [3.749, 1.04, 23.556], [1.999, 3.531, 21.78], [3.869, 10.076, 19.358], [0.248, 2.416, 22.077], [8.729, 4.718, 17.643], [5.47, 0.787, 19.543], [4.163, 9.712, 16.521], [5.495, 1.002, 21.596], [3.744, 6.3, 23.527], [0.267, -0.414, 19.808], [3.73, 4.866, 19.77], [7.272, 2.132, 19.942], [2.002, 8.787, 21.768], [5.497, 6.148, 19.466], [6.87, 9.568, 16.259], [7.247, 3.861, 23.6], [0.308, 2.107, 19.578], [3.744, 3.858, 23.602], [0.25, 7.67, 22.048], [5.495, 5.009, 23.166], [8.996, 3.528, 21.785], [2.046, 4.38, 17.95], [3.753, 9.096, 23.586], [9.0, -0.254, 23.174], [0.214, 8.626, 18.366], [5.495, 3.528, 21.79], [0.249, 3.861, 23.595], [7.25, 7.667, 22.052], [3.833, 3.426, 18.306], [0.246, 6.3, 23.52], [5.493, 6.256, 21.574], [2.574, 1.752, 17.834], [8.916, 5.915, 19.514], [5.504, 8.785, 21.771], [1.999, 6.26, 21.57], [9.528, 5.902, 14.092], [5.472, 2.085, 18.027], [7.244, 1.042, 23.557], [0.251, 9.098, 23.586], [0.249, 1.042, 23.547], [9.014, 0.817, 19.381], [3.751, 7.668, 22.05], [7.244, 6.301, 23.528], [7.124, 3.451, 18.193], [7.068, -0.362, 19.254], [3.872, 4.233, 16.185], [1.816, 7.09, 17.892], [8.991, 6.257, 21.571], [7.254, 9.097, 23.591], [7.287, 7.388, 19.856], [3.668, 7.364, 19.84], [9.162, 7.275, 18.016], [1.999, 5.009, 23.159], [5.484, 4.749, 18.034], [7.244, 2.414, 22.083], [8.801, 2.161, 17.846], [7.47, 8.584, 17.919], [8.997, 5.008, 23.161], [3.219, 1.891, 15.067], [0.287, 7.354, 19.974], [5.502, -0.254, 23.175], [2.003, 1.004, 21.594], [10.517, 3.515, 17.731], [8.999, 8.786, 21.769], [2.002, -0.254, 23.172], [1.619, 9.774, 14.984], [2.026, 0.718, 19.477], [3.554, 8.406, 17.975], [1.842, 9.74, 17.86], [5.756, 9.7, 12.636], [9.182, 6.315, 15.984], [3.72, 2.144, 20.009], [3.548, 7.39, 12.122], [2.649, 0.427, 16.223], [7.351, 7.072, 16.304], [5.555, 0.811, 14.443], [7.801, 0.43, 13.314], [4.53, 3.474, 11.055], [6.328, 3.95, 11.991], [6.583, 3.474, 16.074], [0.326, 4.154, 12.57], [5.508, 7.738, 18.004], [0.583, 2.284, 16.148], [0.327, 5.163, 16.428], [7.562, 1.008, 15.319], [5.033, 3.407, 14.028], [7.232, 4.83, 19.756], [5.604, 7.786, 15.464], [2.324, 5.655, 16.103], [0.114, 4.803, 19.498], [5.579, 5.801, 14.893], [3.673, 7.157, 16.225], [4.174, 8.538, 13.696]]}, "run_times": ["melt and quench of 2 cells with the learned potential PET-MAD, 64 runs (168 atoms): 2,238 to 5,325 s each on 4 vCPUs (AMD EPYC, Intel Xeon).", "r²SCAN relaxation, 127 runs (168 atoms): 553 to 5,381 s each on 16 vCPUs (AMD EPYC, Intel Xeon).", "HSE06 single point, 4 runs (168 atoms): 785 to 1,457 s each on 16 vCPUs (AMD EPYC, Intel Xeon)."]}